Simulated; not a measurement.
{"formula": "TaVPt2", "space_group": "Cmmm", "property": "orbital make-up of the electronic states", "method": {"name": "r²SCAN, with Löwdin's projections of the states", "program": "our DFT code", "known_error": "In our tests on 61 crystals, our DFT code and VASP agreed within 0.05 eV on a centre and 1 point on a share nine times in ten, but another choice of orbitals often changes a share by 10 to 60% of itself, and typically moves a centre by 0.1 eV, or by 0.3 for an early metal's d and 0.7 for a metal's p."}, "notes": ["Our DFT code projects the states on free atoms' orbitals, made orthogonal by Löwdin's method, and our own script averages over energy, so counts and shares are approximate.", "A shell's centre is the mean energy of the middle 80% of its filled states, over all its element's atoms, and its marks are the means around their 10% and 90% points. Its count includes its share of the bonds, so a formally empty shell has one too.", "Energies are from the Fermi level, and states are counted down to −12 eV, or −17 for Ta 5d and V 3d. A shell may have gaps between its marks, so its centre is a mean and needn't be a level. Weight in a distant band can pull a mark far out, and the centre too.", "Densities of states are of both spins, and are converged to about 5%, except beside narrow peaks and in dips. Those at the Fermi level are averaged over about 0.1 eV, so beside a steep edge they take in its tail.", "The rest of the states lies in shells that aren't named, such as most elements' outer s, or in no orbital, as between the atoms. Most metals' empty p shells aren't projected on, so their neighbours' counts and shares take in part of that weight.", "These states are calculated without spin–orbit coupling, which would split Pt 5d and Ta 5d."], "caution": "The crystal's structure or ground state is in some doubt; see the notes after the results.", "values": {"filled_shells": {"Ta 5d": {"electrons_per_atom": 4.0, "centre_eV": -3.01, "lower_mark_eV": -6.3, "upper_mark_eV": -0.6}, "V 3d": {"electrons_per_atom": 3.8, "centre_eV": -1.74, "lower_mark_eV": -5.1, "upper_mark_eV": -0.3}, "Pt 5d": {"electrons_per_atom": 8.8, "centre_eV": -4.35, "lower_mark_eV": -6.2, "upper_mark_eV": -2.2}}, "states_at_the_fermi_level_per_eV_per_atom": 0.52, "mean_states_per_eV_per_atom_in_ranges_from_the_fermi_level": {"−1.5 to 0 eV": 0.82, "−0.3 to 0 eV": 0.61, "0 to 0.3 eV": 0.53, "0 to 1.5 eV": 0.79}, "shares_at_the_fermi_level_percent": {"V 3d": 38, "Ta 5d": 31, "Pt 5d": 22, "the rest": 10}, "states_at_the_fermi_level_per_eV_per_atom_of_its_element": {"Ta 5d": 0.64, "V 3d": 0.79, "Pt 5d": 0.23}}, "structure": {"cell": {"a": 5.56, "b": 8.01, "c": 2.757}, "sites": [["Ta", "2a", 0, 0, 0], ["V", "2b", 0.5, 0, 0], ["Pt", "4f", 0.25, 0.25, 0.5]], "relaxed_in": "r²SCAN", "starting_structure": "a calculated one from the Alexandria database"}, "ground_state": {"method": "r²SCAN", "program": "our DFT code", "energy_above_hull_meV_per_atom": 28, "magnetic_order": "antiferromagnetic"}, "notes_on_the_results": {"notes": ["Within 1.5 eV of the Fermi level the density of states, per eV and atom and averaged over about 0.1 eV, is highest (1.03) at −1.45 eV. Within 1.5 eV of the Fermi level it is lowest (0.51) at +0.35 eV.", "The remaining notes are on the crystal's structure and ground state.", "Only some starts reach its moments, and DFT often gives such a metal moments that the real one lacks, so this one's may not be real."]}, "run_times": {"this_property": ["Our DFT code, r²SCAN single point with density of states (8 atoms, 8×8×8 k-mesh, 15×15×15 k-mesh for the density of states, spin-polarised): 2.6 min on 16 vCPUs (Intel Xeon)."]}}